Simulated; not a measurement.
{"formula": "RbPrW2O8", "space_group": "C2/c", "property": "refractive index and optical absorption", "method": {"name": "r²SCAN by independent particles, moved to HSE06's gap, without excitons, local fields, phonons or spin–orbit coupling", "program": "our DFT code", "known_error": "We have no test with 4f electrons held in the core, and in our tests on 54 other crystals with direct gaps over 1.2 eV, it missed the refractive index measured below the gap by 3% on average."}, "notes": ["If p, d or f levels of W form a band edge, spin–orbit coupling mixes them, which can brighten a weak or forbidden transition, though not one that parity forbids. The 4f electrons of Pr are held in the core, so every transition from or to them is missing, and the real crystal can absorb light below these onsets.", "Spin–orbit coupling, which is left out, narrows the band gap by an estimated 0.05 eV, but hardly changes the least direct one.", "The onsets share the error of HSE06's gap. In our tests on 35 oxides of early transition metals to which it gave over 4 eV, HSE06's gap was always wider than the measured one, mostly an edge of absorption, by 1.0 eV on average.", "Coordinates of k are in the reciprocal axes of the conventional cell.", "The remaining notes are on the crystal's structure and ground state.", "Pr is calculated as trivalent, with its 4f electrons held in the core, so their moment and levels are left out. Its PAW file is pslibrary's, regenerated with an added f projector that was set by agreement with VASP.", "Pr's filled 4f level can really lie above the anions' bands, and narrow the gap greatly.", "The gap in r²SCAN is usually too narrow, unless a real 4f level lies inside it.", "The ground state's values with spin–orbit coupling are our DFT code's without it, plus the changes that VASP finds in r²SCAN, since our DFT code can't add it with our PAW files that hold 4f electrons in the core."], "structure": {"cell": {"a": 10.87, "b": 10.737, "c": 7.715, "beta": 130.62}, "sites": [["Rb", "4e", 0, 0.1974, 0.25], ["Pr", "4e", 0, 0.7733, 0.25], ["W", "8f", 0.1913, 0.4993, 0.7324], ["O", "8f", 0.0251, 0.3953, 0.9768], ["O", "8f", 0.1332, 0.0743, 0.6924], ["O", "8f", 0.1863, 0.4307, 0.4361], ["O", "8f", 0.2339, 0.1558, 0.1389]], "relaxed_in": "r²SCAN", "starting_structure": "a calculated one from the Alexandria database"}, "values": {"refractive_index_at_long_wavelengths": 2.03, "electronic_permittivity": 4.14, "refractive_index_at_589_nm": 2.08, "refractive_index_at_589_nm_by_polarisation": {"at 57° from c": 2.05, "at 17° from a": 2.09, "along b": 2.1}, "birefringence_at_long_wavelengths": 0.041, "birefringence_at_589_nm": 0.044, "abbe_number": 32, "onset_of_direct_absorption_at_1_per_μm_eV": 5.4, "onset_above_band_gap_eV": 0.08, "onset_of_direct_absorption_at_10_per_μm_eV": 5.54, "direct_absorption_at_589_nm_per_μm": 0, "efficiency_of_an_ideal_solar_cell_0.5_μm_thick_by_direct_absorption_percent": 0.0}, "ground_state": {"method": "r²SCAN", "program": "our DFT code", "energy_above_hull_meV_per_atom": 0, "magnetic_order_without_4f_moments": "none"}, "notes_on_the_results": {"notes": ["Every transition is moved up by 1.07 eV, which makes the least direct gap 5.33 eV, as in HSE06. That is also its band gap, to within 0.02 eV.", "The transition across r²SCAN's least direct gap, at a point near k = (0, 0.5, 0), is forbidden or nearly so: its Kane energy 2|p|²/m is under 0.01 eV. The first transition at that point whose mean Kane energy is 1 eV or more lies 0.23 eV higher.", "The polarisations' onsets lie close together: their spread, from where one reaches 1 per μm to where all do, is 0.06 eV.", "Up to 12 eV, the mean ε₂, smoothed by 0.1 eV, has peaks of 7.3 at 6.4 eV and 4.9 at 10.5 eV."]}, "run_times": {"this_property": ["Our DFT code, HSE06 single point with band energies (24 atoms, 16 k-points, bands at 6 k-points): 2.1 min on 16 vCPUs (Intel Xeon).", "Our DFT code, r²SCAN single point with independent-particle optics (24 atoms, 48 k-points, 199 bands, k·p interpolation between the k-points): 2.5 min on 4 vCPUs (Intel Xeon).", "Our DFT code, r²SCAN single point with independent-particle optics (24 atoms, 48 k-points, 1 k-point for the optics, 72 empty bands): 36 s on 4 vCPUs (Intel Xeon).", "Together these used 47 vCPU-minutes."]}}